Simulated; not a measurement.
{"material": "amorphous Fe₆₉Co₁₅Ta₁₀Zr₆", "nominal_atomic_percent": {"Co": 15.0, "Fe": 69.0, "Ta": 10.0, "Zr": 6.0}, "how_its_cells_were_made": "The learned potential PET-OMat-S 1.0 cooled 4 melts of about 100 atoms (starting temperature 1600 to 1800 K) at 13 to 120 K/ps, with its pressure corrected to DFT's, to 45% of their starting temperature, and then to 300 K in a few ps. VASP, in r²SCAN at one k-point, with collinear spin from a ferromagnetic start, then relaxed each glass's atoms and volume at 0 K. So fast a quench leaves more disorder than a real glass has, and the composition may really crystallise or unmix.", "cell": "Number 2 of 4. One cell's values scatter about the glass's.", "atoms_in_the_cell": {"Co": 16, "Fe": 71, "Ta": 10, "Zr": 6}, "structure": {"method": "A learned potential's quench, relaxed in r²SCAN by VASP.", "cubic_cell_side_angstrom": 11.012, "positions_angstrom": {"Co": [[8.58, 9.54, 7.07], [8.39, 1.35, 10.48], [7.58, 6.0, 3.04], [6.71, 1.84, 1.05], [4.16, 7.51, 8.61], [2.32, 3.22, 3.72], [4.95, 7.36, 5.88], [0.36, 10.76, 3.7], [10.87, 8.29, 6.23], [2.8, 5.36, 0.81], [5.39, 1.19, 9.67], [8.98, 7.95, 2.67], [7.68, 4.99, 7.97], [3.72, 2.18, 5.44], [10.25, 7.53, 0.14], [1.0, 5.93, 5.31]], "Fe": [[8.84, 7.14, 6.99], [4.64, 9.41, 1.59], [0.17, 6.36, 7.42], [10.17, 10.41, 10.85], [8.65, 4.25, 4.01], [1.24, 8.97, 10.78], [9.56, 6.5, 4.77], [10.77, 9.18, 1.89], [0.88, 4.21, 1.74], [5.02, 5.45, 7.65], [7.55, 2.1, 3.36], [10.8, 10.76, 6.67], [2.41, 5.17, 7.9], [4.03, 0.64, 1.06], [5.76, 3.3, 6.63], [6.38, 3.28, 8.98], [2.56, 7.2, 6.7], [3.31, 7.7, 0.06], [8.37, 8.94, 0.58], [0.97, 2.0, 8.28], [1.21, 0.21, 0.92], [1.58, 9.54, 5.43], [6.01, 9.68, 8.56], [2.6, 1.54, 10.17], [2.96, 7.71, 4.4], [6.02, 3.82, 4.29], [7.97, 7.76, 9.38], [6.55, 8.02, 2.02], [9.86, 1.99, 4.32], [5.41, 6.24, 3.73], [4.81, 0.58, 7.32], [1.19, 7.02, 1.43], [7.39, 7.93, 4.59], [3.97, 5.46, 9.79], [6.41, 5.69, 9.74], [10.16, 2.2, 6.72], [6.46, 7.57, 7.59], [5.78, 7.97, 10.51], [2.44, 0.95, 3.02], [1.18, 1.49, 5.19], [0.06, 4.05, 4.1], [9.51, 5.91, 9.15], [2.37, 0.3, 7.18], [2.53, 2.6, 1.31], [3.88, 7.09, 2.26], [9.87, 0.66, 8.73], [4.05, 4.45, 2.55], [10.53, 4.92, 0.02], [7.99, 2.92, 5.85], [0.38, 1.97, 2.52], [6.47, 10.65, 3.2], [5.11, 8.66, 3.88], [5.43, 5.88, 0.97], [0.2, 4.24, 8.59], [1.25, 3.69, 6.32], [6.7, 4.05, 1.99], [2.0, 5.74, 3.26], [8.33, 0.36, 5.1], [1.97, 3.88, 10.22], [1.66, 8.94, 7.99], [10.24, 5.9, 2.43], [9.08, 3.17, 8.68], [3.9, 9.28, 6.94], [9.58, 9.33, 4.53], [7.95, 3.73, 10.78], [1.01, 10.87, 9.3], [6.06, 1.35, 5.2], [8.1, 10.12, 9.5], [9.7, 4.64, 6.49], [9.37, 3.36, 1.85], [0.48, 7.82, 3.82]], "Ta": [[10.3, 8.69, 8.82], [10.86, 2.21, 10.84], [4.86, 2.05, 2.91], [2.3, 9.34, 2.34], [1.31, 6.55, 9.74], [6.37, 10.52, 0.3], [4.75, 3.32, 0.12], [7.02, 5.6, 5.72], [6.34, 9.86, 5.93], [8.15, 6.2, 0.62]], "Zr": [[3.81, 10.74, 4.68], [3.6, 10.1, 9.79], [7.46, 1.08, 7.71], [3.62, 2.89, 8.09], [3.7, 4.91, 5.38], [9.09, 0.33, 2.06]]}}, "density": {"method": "The volume that VASP's r²SCAN gave after the learned potential's quench.", "known_error": "Against 31 measured amorphous metals it was 3% high on average, and its root-mean-square error in a change was 9%.", "g_per_cm3": 9.03}}